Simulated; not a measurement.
{"material": "amorphous Zn₇₀Zr₂₂In₈ oxide", "family": "amorphous oxide semiconductors", "design": {"base": "Zn", "second": "Zr", "second_percent": 22, "third": "In", "third_percent": 8, "fourth": null, "fourth_percent": 0}, "nominal_atomic_percent": {"In": 3.54, "O": 55.75, "Zn": 30.97, "Zr": 9.73}, "method": "One cell of this glass, which learned potentials quenched from the melt and DFT then relaxed. One cell's values scatter about the glass's. Springs kept the hot anions from pairing. So fast a quench leaves more disorder than a real glass has, and the composition may really crystallise or unmix. VASP then calculated the cells in r²SCAN+rVV10 at one k-point, without spin. A cell counts as relaxed if no force is over 0.15 eV/Å. A learned potential proposes how the ions follow a strain or a field, and directions in which it slides are pinned. That can leave one cell's modulus a fifth too high. The moduli are Voigt's averages, an upper bound. Neighbours are counted within 1.32 times the cation's usual distance to its three nearest anions, and their means are over the cations. The mean bond length averages each kind of bond's median. The formation energy is from the elements' crystals and molecules, whose runs had their own cutoff and k-meshes, with no correction. The electrons' responses are plain r²SCAN's. ε∞ is from our DFT code, by perturbation theory on a 3×3×3 mesh, with the cells as VASP had relaxed them. The ions' part of κ is VASP's, with Born charges from a finite field at one k-point. The spectrum is VASP's, of independent electrons on a 3×3×3 mesh, with the empty bands raised by HSE06's shift. Tauc's line is fitted where α is 30,000 to 200,000 per cm, and no gap is given where it ends well below the cells' lowest transitions. The index is at 633 nm, from our DFT code's ε∞, with that spectrum's dispersion.", "check_against_measurements": {"summary": "Against measurements on dense films and bulk glasses of oxides and oxynitrides, this method's mean error, and its root-mean-square error in a change, were: density 1% low and 5% (45 cases); Young's modulus 18% low and 21% (29 cases); index 1% high and 3% (34 cases); dielectric constant κ 3% low and 37% (76 cases); Tauc gap 13% low and 23% (31 cases, and 1 with no value). Over amorphous materials of all sorts, they were 1% high and 2% for 50 bond lengths, and 1% high and 13% for 53 coordination numbers. No formation energy or thermal conductivity was compared. Those cases had ε∞ from VASP's finite field at one k-point, so the index and κ with our DFT code's ε∞ haven't been compared with measurements.", "properties": {"density": {"bar": "met", "least_change_taken_as_resolved": "12%"}, "Young's modulus": {"bar": "missed, with an error in a change of 21% (23% among films), against a bar of 11% and 64% for predicting no change", "least_change_taken_as_resolved": "26%"}, "refractive index": {"bar": "missed, with an error in a change of 4.1% among films, against a bar of 3.5% and 19% for predicting no change", "least_change_taken_as_resolved": "7%"}, "dielectric constant κ": {"bar": "missed, with an error in a change of 37% (45% among films), against a bar of 15% and 90% for predicting no change", "least_change_taken_as_resolved": "57%"}, "mean bond length": {"bar": "missed, with an error in a change of 2.7% among films, against a bar of 2% and 22% for predicting no change", "least_change_taken_as_resolved": "4%"}, "mean coordination number": {"bar": "missed, with an error in a change of 13% (15% among films), against a bar of 10% and 69% for predicting no change", "least_change_taken_as_resolved": "17%"}}}, "atoms_in_the_cell": {"In": 2, "O": 54, "Zn": 31, "Zr": 10}, "density_g_per_cm3": 5.576, "youngs_modulus_gpa": 99.256, "mean_coordination": 4.605, "mean_bond_length_angstrom": 2.032, "formation_energy_ev_per_atom": -2.166, "static_dielectric_constant": 17.605, "refractive_index": 2.1, "bulk_modulus_gpa": 98.419, "shear_modulus_gpa": 37.261, "electronic_dielectric_constant": 4.241, "hse06_gap_between_levels_at_gamma_ev": 3.304, "failures": [], "structure_from_the_learned_potential": {"cubic_cell_side_angstrom": 10.679, "positions_angstrom": {"In": [[1.53, 10.462, 10.013], [3.36, 10.037, 2.567]], "O": [[8.753, 9.406, 8.12], [9.654, 9.766, 5.473], [1.339, 1.93, 5.217], [0.859, 1.097, 0.832], [5.533, 4.965, 2.143], [8.62, 1.473, 6.379], [5.516, 2.157, 1.074], [0.884, 6.214, 7.526], [4.057, 9.655, 4.557], [5.411, 8.251, 10.353], [5.4, 9.643, 2.256], [6.985, 0.021, 0.157], [1.844, 4.549, 2.838], [10.397, 3.522, 7.411], [3.435, 6.936, 2.101], [5.601, 2.853, 9.074], [4.598, 5.628, 9.996], [3.319, 0.999, 9.837], [0.622, 0.926, 8.316], [4.094, 3.586, 4.208], [9.646, 1.958, 3.85], [5.428, 6.763, 4.478], [1.372, 10.135, 3.43], [0.073, 4.814, 5.204], [0.158, 7.508, 3.109], [0.201, 3.994, 10.338], [6.038, 10.673, 8.267], [2.578, 9.101, 0.784], [8.529, 6.809, 6.02], [7.43, 4.652, 4.388], [3.405, 0.936, 6.523], [3.288, 1.47, 2.704], [6.862, 9.746, 5.3], [7.792, 4.51, 7.284], [6.399, 7.001, 7.772], [2.797, 3.605, 7.362], [3.283, 3.563, 0.195], [5.109, 4.883, 6.694], [2.82, 6.251, 5.096], [9.241, 5.422, 2.176], [9.376, 6.185, 9.017], [8.446, 1.966, 9.154], [5.907, 1.946, 6.268], [1.66, 8.951, 6.039], [4.523, 8.824, 6.958], [8.958, 10.23, 2.728], [8.638, 8.274, 0.413], [3.162, 7.327, 8.667], [6.851, 1.569, 3.497], [8.448, 2.82, 1.489], [7.332, 7.74, 2.707], [0.692, 8.761, 9.256], [7.27, 4.862, 10.46], [1.618, 6.366, 0.272]], "Zn": [[4.363, 3.146, 6.122], [4.482, 6.044, 8.041], [1.807, 1.932, 7.142], [7.42, 5.972, 8.944], [7.215, 5.833, 2.817], [8.206, 8.651, 6.394], [1.931, 5.048, 6.313], [10.264, 2.731, 5.558], [7.289, 1.294, 1.54], [3.399, 8.033, 5.601], [2.693, 1.848, 0.902], [3.565, 2.887, 8.995], [9.233, 8.274, 2.303], [1.633, 8.088, 7.73], [1.761, 4.501, 0.909], [2.166, 0.058, 5.205], [0.396, 8.777, 4.576], [9.981, 0.047, 7.183], [8.183, 3.196, 3.449], [1.545, 7.681, 1.825], [10.34, 2.495, 9.07], [5.647, 8.677, 8.473], [5.301, 0.952, 9.984], [5.077, 2.264, 3.07], [7.897, 0.09, 9.13], [5.867, 8.647, 3.921], [9.565, 8.178, 9.445], [0.645, 5.854, 9.412], [10.679, 0.614, 2.508], [2.234, 2.833, 3.788], [0.134, 5.516, 3.429]], "Zr": [[5.105, 10.627, 6.327], [9.758, 5.386, 6.935], [8.31, 0.429, 4.497], [6.66, 5.821, 5.856], [5.42, 4.056, 0.328], [3.569, 7.27, 10.621], [9.062, 4.37, 0.546], [3.917, 5.591, 3.519], [7.215, 2.604, 7.645], [6.758, 8.861, 0.993]]}}, "structure_relaxed_by_dft": {"cubic_cell_side_angstrom": 10.63, "positions_angstrom": {"In": [[1.549, 10.394, 9.931], [3.345, 9.993, 2.553]], "O": [[8.728, 9.298, 8.076], [9.596, 9.69, 5.417], [1.302, 1.913, 5.197], [0.815, 1.099, 0.756], [5.486, 4.937, 2.164], [8.621, 1.446, 6.316], [5.498, 2.124, 1.064], [0.829, 6.217, 7.458], [4.029, 9.668, 4.565], [5.397, 8.223, 10.292], [5.362, 9.588, 2.249], [6.988, 0.015, 0.158], [1.844, 4.547, 2.858], [10.379, 3.462, 7.423], [3.422, 6.932, 2.097], [5.579, 2.841, 9.023], [4.589, 5.592, 9.954], [3.316, 0.989, 9.777], [0.632, 0.88, 8.271], [4.072, 3.566, 4.199], [9.614, 1.925, 3.765], [5.37, 6.745, 4.501], [1.366, 10.089, 3.381], [0.052, 4.733, 5.193], [0.188, 7.461, 3.119], [0.247, 3.971, 10.304], [6.063, 0.046, 8.208], [2.584, 9.074, 0.754], [8.489, 6.74, 5.998], [7.407, 4.607, 4.364], [3.427, 1.094, 6.475], [3.254, 1.471, 2.688], [6.811, 9.702, 5.286], [7.74, 4.465, 7.289], [6.335, 6.984, 7.69], [2.743, 3.66, 7.391], [3.279, 3.553, 0.218], [5.079, 4.808, 6.669], [2.788, 6.262, 5.087], [9.196, 5.483, 2.176], [9.338, 6.031, 9.068], [8.427, 1.913, 9.114], [5.944, 1.936, 6.174], [1.655, 8.971, 6.021], [4.389, 8.9, 7.037], [8.897, 10.147, 2.669], [8.587, 8.136, 0.429], [3.084, 7.222, 8.63], [6.839, 1.559, 3.433], [8.425, 2.927, 1.408], [7.284, 7.709, 2.731], [0.677, 8.689, 9.242], [7.208, 4.894, 10.423], [1.597, 6.349, 0.297]], "Zn": [[4.302, 3.075, 6.113], [4.416, 5.968, 7.994], [1.737, 2.003, 7.128], [7.34, 5.954, 8.877], [7.169, 5.805, 2.805], [8.156, 8.586, 6.339], [1.897, 5.038, 6.266], [10.168, 2.678, 5.534], [7.329, 1.352, 1.467], [3.409, 8.016, 5.618], [2.654, 1.841, 0.889], [3.544, 2.884, 8.966], [9.194, 8.164, 2.322], [1.608, 8.077, 7.685], [1.76, 4.492, 0.932], [2.162, 0.104, 5.187], [0.417, 8.743, 4.551], [9.953, 0.009, 7.127], [8.184, 3.203, 3.369], [1.523, 7.693, 1.798], [10.32, 2.434, 9.12], [5.662, 8.672, 8.422], [5.291, 0.931, 9.941], [5.059, 2.244, 3.056], [7.917, 0.041, 9.096], [5.835, 8.601, 3.91], [9.52, 8.059, 9.411], [0.752, 5.799, 9.328], [10.618, 0.611, 2.447], [2.212, 2.816, 3.783], [0.125, 5.489, 3.441]], "Zr": [[5.081, 10.619, 6.285], [9.691, 5.308, 6.932], [8.266, 0.414, 4.435], [6.615, 5.759, 5.824], [5.414, 4.024, 0.34], [3.568, 7.228, 10.572], [9.061, 4.518, 0.482], [3.86, 5.558, 3.507], [7.181, 2.547, 7.623], [6.742, 8.823, 1.0]]}}, "run_times": ["melt and quench on the learned potential PET-MAD-S 1.6, 6 runs (97 to 104 atoms): 2,281 to 3,398 s each on 16 vCPUs (AMD EPYC, Intel Xeon).", "r²SCAN response to a field in our DFT code, 4 runs (97 to 104 atoms): 25 to 35 s each on one H100."]}